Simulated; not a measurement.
{"formula": "Fe2O3", "space_group": "Pbcn", "property": "surface energy and band edges", "of": {"face": "(1 0 0)", "termination": "O, with Fe at 0.30 Å beneath it as cut"}, "method": {"name": "r²SCAN+U (U = 2.5 eV on Fe) on a slab, with HSE06 for the band edges that are marked so", "program": "dft", "known_error": "Magnets with a gap are untested, and on ten faces of other crystals ionisation energies were on average 0.8 eV too low in r²SCAN and 0.4 eV off in HSE06, and up to 1.7 and 1.1 too low. No slab in those tests had a U."}, "notes": ["The slab was started in the crystal's magnetic order, and no other was tried at the face.", "The band edges are the crystal's own, and leave out the face's states in the gap.", "The moments are sizes, for each element's outermost atoms, however deep those lie. Each is within a sphere whose radius is about 0.4 of its atom's shortest bond, so a change in that bond at the face changes the value by that alone.", "The cut breaks 15.1 Fe–O (1.99 Å) bonds per nm², for the two new faces together.", "With a U, the d or f electrons at a face may have several states, and no other was sought.", "The slab is bare and stoichiometric. A learned potential (PET-OMat) chose its cut and starting positions, from which r²SCAN+U relaxed it, with its middle held. A reconstruction may have been missed.", "The remaining notes are on the crystal's structure and ground state.", "A real form can lie above another if it is made at high pressure or temperature. DFT can also misrank two forms, as r²SCAN puts rutile above anatase, and hcp Co above bcc.", "In our tests on oxides, the gap in r²SCAN with a U missed measured ones by 0.5 eV on average, and was about as often too wide as too narrow.", "r²SCAN+U can choose the wrong magnetic order, or give one to a crystal that really has none."], "values": {"surface_energy_J_per_m2": 1.16, "ionisation_energy_eV": 6.11, "electron_affinity_eV": 3.98, "ionisation_energy_hse06_eV": 6.76, "electron_affinity_hse06_eV": 3.68, "gap_at_face_eV": 1.86, "filled_surface_states_above_valence_top_eV": 0.26, "tensile_surface_stress_averaged_over_directions_N_per_m": -1.1, "outer_atoms_move_out_from_slab_middle_A": {"O": -0.07}, "moment_within_spheres_of_topmost_atoms_μB": {"Fe": 3.72}, "their_moment_within_spheres_in_the_crystal_μB": {"Fe": 3.9}}, "measured": ["Measured on Fe2O3 (α, R-3c): electron affinity 4.5 eV.", "Measured on Fe2O3 (hematite (alpha, corundum type), R-3c): ionisation energy 6.6 eV (film, photoelectron spectroscopy).", "Measured on Fe2O3 (R-3c): mean surface energy 1.35 J/m² (300 K)."], "structure": {"cell": {"a": 7.423, "b": 5.07, "c": 5.241}, "sites": [["Fe", "8d", 0.113, 0.248, 0.0273], ["O", "4c", 0, 0.9527, 0.25], ["O", "8d", 0.1538, 0.3929, 0.4001]], "relaxed_in": "r²SCAN+U (U = 2.5 eV on Fe)", "starting_structure": "a calculated one from the Materials Project", "slab": {"atoms": 60, "thickness_A": 22.3, "surface_cell": {"a": 5.07, "b": 5.24, "gamma": 90.0}}}, "ground_state": {"method": "r²SCAN+U", "program": "dft", "energy_above_hull_meV_per_atom": 58, "magnetic_order": "antiferromagnetic"}, "notes_on_the_results": {"notes": ["The remaining notes are on the crystal's structure and ground state.", "The crystal lies 58 meV per atom above another structure of this formula, a measured one (COD 2101167) in space group R-3c."]}, "run_times": {"this_property": ["The learned potential PET-OMat, first guess at the structure, which DFT may not use (20 atoms): 15 s on 4 vCPUs (AMD EPYC).", "The learned potential PET-OMat, screening and relaxations of candidate slabs, 4 runs: from 61 s (at most 96 atoms, 1 face) to 5.1 min (at most 96 atoms, 10 faces) on 16 vCPUs (AMD EPYC), summing to 12 min.", "r²SCAN+U relaxation in a fixed cell, 6 runs (spin-polarised, cell with vacuum): from 37 s (40 atoms, 12 k-points, 5 steps) to 2.0 min (100 atoms, 8 k-points, 5 steps) on 16 vCPUs (AMD EPYC), summing to 6.8 min.", "r²SCAN+U single point, 10 runs (spin-polarised): from 11 s (20 atoms, 72 k-points) to 89 s (100 atoms, 12 k-points, cell with vacuum) on 16 vCPUs (AMD EPYC), summing to 6.0 min.", "r²SCAN+U single point, 2 runs (20 atoms, spin-polarised): 18 s (60 k-points) and 20 s (4×4×4 k-mesh) on 4 vCPUs (AMD EPYC).", "r²SCAN+U single point with band energies, 3 runs (spin-polarised, cell with vacuum): from 1.9 min (60 atoms, 16 k-points, bands at 28 k-points) to 3.5 min (100 atoms, 12 k-points, bands at 22 k-points) on 16 vCPUs (AMD EPYC), summing to 7.7 min.", "r²SCAN+U single point with band energies (20 atoms, 32 k-points, bands at 1 k-point, spin-polarised): 13 s on 4 vCPUs (AMD EPYC).", "HSE06 single point with band energies (20 atoms, 32 k-points, bands at 6 k-points, spin-polarised): 37 s on 16 vCPUs (AMD EPYC).", "HSE06 single point, 3 runs (spin-polarised, cell with vacuum): from 93 s (40 atoms, 6 k-points) to 3.1 min (60 atoms, 6 k-points) on 16 vCPUs (AMD EPYC), summing to 6.3 min.", "Together these used 10 vCPU-hours.", "These runs were for 3 cuts of its faces together."]}}